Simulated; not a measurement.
{"material": "amorphous Mg₃₆Al₃₅Hf₂₉ oxide", "nominal_atomic_percent": {"Al": 14.2, "Hf": 11.76, "Mg": 14.6, "O": 59.43}, "how_its_cells_were_made": "The learned potential PET-MAD-S 1.6 cooled 6 melts of about 99 atoms (starting temperature 4000 to 4400 K) at 88 to 97 K/ps, with its pressure corrected to DFT's, to 45% of their starting temperature, and then to 300 K in a few ps. VASP, in r²SCAN+rVV10 without spin, then relaxed each glass's atoms and volume at 0 K. Springs kept the hot anions from pairing. So fast a quench leaves more disorder than a real glass has, and the composition may really crystallise or unmix.", "cell": "Number 6 of 6. One cell's values scatter about the glass's.", "atoms_in_the_cell": {"Al": 14, "Hf": 12, "Mg": 15, "O": 60}, "structure": {"method": "A learned potential's quench, last relaxed in r²SCAN+rVV10 by our DFT code.", "cubic_cell_side_angstrom": 10.486, "positions_angstrom": {"Al": [[0.25, 1.41, 4.61], [1.26, 9.88, 9.09], [6.74, 4.01, 7.48], [2.33, 5.93, 4.24], [2.23, 3.08, 2.55], [5.74, 8.47, 10.1], [4.55, 1.49, 1.1], [3.81, 8.93, 4.98], [4.66, 5.9, 8.71], [9.25, 3.27, 1.89], [8.55, 9.2, 9.42], [2.71, 7.8, 7.1], [3.77, 0.28, 9.08], [6.16, 0.39, 4.8]], "Hf": [[1.52, 2.79, 9.43], [9.53, 6.18, 3.65], [9.32, 4.97, 9.42], [1.06, 8.83, 4.17], [6.61, 1.09, 7.93], [2.97, 1.29, 6.32], [0.38, 8.07, 1.08], [8.85, 6.82, 6.76], [4.97, 3.56, 3.95], [6.04, 6.35, 4.39], [6.49, 4.03, 0.77], [0.08, 3.86, 6.31]], "Mg": [[5.6, 9.06, 2.52], [0.57, 0.97, 1.45], [1.38, 6.48, 8.99], [8.62, 9.16, 3.94], [4.47, 3.15, 8.83], [6.12, 8.43, 7.15], [9.26, 1.82, 9.47], [3.99, 5.97, 1.3], [1.12, 5.21, 1.25], [8.02, 7.02, 1.14], [7.39, 1.41, 2.45], [7.81, 3.26, 4.8], [3.16, 0.44, 3.29], [3.34, 4.59, 6.48], [3.16, 8.86, 1.3]], "O": [[10.39, 5.83, 7.72], [5.42, 10.04, 9.27], [5.1, 4.65, 7.53], [7.36, 2.54, 6.71], [6.36, 4.47, 5.12], [4.41, 0.24, 4.84], [3.63, 1.83, 10.11], [1.56, 4.84, 5.44], [6.97, 7.06, 5.98], [8.16, 0.38, 8.99], [9.38, 8.05, 2.41], [9.7, 7.76, 5.08], [7.03, 10.12, 3.41], [2.11, 7.0, 0.71], [7.42, 8.63, 0.18], [2.31, 7.49, 5.37], [6.34, 2.01, 4.14], [1.14, 9.65, 2.06], [2.68, 3.29, 7.89], [0.53, 1.02, 9.86], [5.26, 8.17, 4.23], [10.24, 9.14, 9.99], [1.1, 2.03, 6.06], [1.4, 2.86, 1.05], [8.95, 3.36, 0.14], [4.07, 5.56, 4.67], [3.7, 2.93, 5.3], [3.08, 6.26, 7.93], [2.74, 9.65, 10.08], [9.89, 6.5, 0.19], [1.01, 6.86, 3.27], [9.15, 5.15, 5.33], [8.29, 8.25, 8.0], [7.53, 5.51, 0.03], [9.33, 1.53, 2.08], [7.64, 3.59, 2.5], [10.12, 10.29, 4.39], [5.36, 4.91, 2.34], [4.92, 7.83, 1.07], [3.01, 8.87, 3.35], [10.19, 3.15, 8.27], [5.57, 7.35, 8.79], [4.16, 8.71, 6.73], [4.38, 10.41, 1.78], [4.6, 1.37, 7.69], [10.15, 4.66, 2.46], [7.59, 6.53, 3.1], [1.39, 8.35, 8.1], [7.99, 5.17, 7.84], [4.6, 4.87, 10.19], [2.13, 10.12, 5.33], [1.02, 4.72, 9.84], [6.18, 1.99, 1.01], [9.63, 2.74, 4.81], [6.71, 10.28, 6.37], [2.27, 0.5, 8.06], [1.52, 1.67, 3.36], [3.87, 2.39, 2.5], [6.48, 3.02, 9.05], [2.53, 4.81, 2.69]]}}, "density": {"method": "The volume that VASP's r²SCAN+rVV10 gave after the learned potential's quench.", "known_error": "It was 4% from the measured density (root mean square) in 45 oxide glasses and dense films.", "g_per_cm3": 5.54}, "thermal_conductivity": {"method": "Calculated by the harmonic theory of Allen and Feldman, in r²SCAN+rVV10 without spin, by our plane-wave PAW DFT code. That relaxed the cell's atoms again at its volume, to 0.003 eV/Å, and found its force constants by perturbation theory, at 500 eV and Γ. They were interpolated to 4×4×4 wavevectors, with the long-ranged forces of the Born charges. A mode's diffusivity sums its couplings to the others by the heat flux, and we gave that sum's delta function a Gaussian's standard deviation of 1.3 meV, which is four spacings of the lower half of the modes. The modes have Bose–Einstein statistics, and the structure is frozen at every temperature. Anharmonicity, the long free paths of sound waves, any electrons' heat and a film's interfaces are left out.", "known_error": "It usually reads low, and it failed its check on films. For about 55 bulk oxide glasses at room temperature, it gave a median 0.8 of the measured value, and 0.65 to 1.1 for eight in ten. About a quarter of those were measured as diffusivities, which we multiplied by our own heat capacities. For 19 oxide and nitride films the median was 0.8 too, but that range was 0.5 to 1.6, and it predicted the changes between one laboratory's films no better than assuming none. In–Zn and In–Ga–Zn oxides read 0.45 to 0.75, and no oxide of Hf or Zr could be checked. Other temperatures are nearly unchecked, and the cold values can be much lower still, as Si₃N₄'s was at 100 K.", "at_300_k_w_per_m_k": 1.01, "along_x_y_and_z_at_300_k_w_per_m_k": [1.0, 1.03, 1.0], "by_temperature_w_per_m_k": {"100 K": 0.412, "150 K": 0.635, "200 K": 0.804, "250 K": 0.926, "300 K": 1.01, "400 K": 1.12, "500 K": 1.18, "600 K": 1.22}}, "dielectric_response": {"method": "Perturbation theory in r²SCAN+rVV10 by our DFT code, on a shifted 2×2×2 mesh, with the ions' part from the harmonic modes at Γ. One soft mode can dominate that part in a cell.", "known_error": "These weren't themselves checked against measurements. In 356 oxide cells both constants were a median 2% above those of a method in VASP, whose static constant erred by about 25% against measured oxides. That one was 1.6 to 1.8 times too high for five of nine films with much La or Zr, and only 0.4 to 0.6 of the four highest measured constants, those of Nb₂O₅, SrTa₂O₆, LaLuO₃ and a bismuth borate.", "electronic_dielectric_constant": 3.37, "static_dielectric_constant": 13.3, "mean_born_charges_e": {"Al": 2.78, "Hf": 4.62, "Mg": 2.06, "O": -2.09}}, "run_times": ["r²SCAN+rVV10 relaxation, perturbation theory with a field and Allen–Feldman sums in our DFT code (101 atoms): 496 s on 16 vCPUs (AMD EPYC)."]}